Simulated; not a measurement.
{"formula": "C10H10O2S2", "space_group": "P2_1", "property": "electric field gradients and quadrupole couplings", "method": {"name": "r²SCAN+rVV10", "program": "dft", "known_error": "In our tests on 74 crystals, 83 quadrupole couplings of various elements lay typically 10% from the measured ones, and within 25% four times in five, though small ones can be far off."}, "notes": ["The gradients are for atoms at rest. Vzz is the tensor's principal value of largest size. A coupling is the size of eQVzz/h, for the isotope's tabulated quadrupole moment Q (Stone, IAEA, INDC(NDS)-0833, 2021). A site's number counts its element's sites in the structure's order.", "Our tests had no ²H. Where water or a CH₃, NH₃ or NH₄ group turns, a measured coupling is an average, and can be far smaller.", "The remaining notes are on the crystal's structure and ground state.", "In a crystal of molecules, the gap in r²SCAN+rVV10 was typically 35 to 45% narrower than by G₀W₀ in our tests."], "structure": {"cell": {"a": 5.843, "b": 9.802, "c": 8.36, "beta": 97.78}, "sites": [["C", "2a", 0.0147, 0, 0.1832], ["C", "2a", 0.0228, 0.4398, 0.9697], ["C", "2a", 0.1296, 0.8432, 0.9852], ["C", "2a", 0.1082, 0.1364, 0.6898], ["C", "2a", 0.2064, 0.9668, 0.2923], ["C", "2a", 0.321, 0.8086, 0.0957], ["C", "2a", 0.3219, 0.2164, 0.7377], ["C", "2a", 0.3641, 0.87, 0.2498], ["C", "2a", 0.4292, 0.3151, 0.6587], ["C", "2a", 0.4583, 0.799, 0.6529], ["H", "2a", -0.0232, 0.1642, 0.7653], ["H", "2a", 0.037, 0.1547, 0.5652], ["H", "2a", 0.0964, 0.7958, 0.8673], ["H", "2a", 0.1083, 0.5732, 0.7815], ["H", "2a", 0.1399, 0.0274, 0.7079], ["H", "2a", 0.1731, 0.468, 0.054], ["H", "2a", 0.2338, 0.0154, 0.4095], ["H", "2a", 0.2839, 0.8252, 0.5979], ["H", "2a", 0.4818, 0.6888, 0.6567], ["H", "2a", 0.5038, 0.3442, 0.227], ["O", "2a", 0.1139, 0.3167, 0.4008], ["O", "2a", 0.3684, 0.518, 0.4584], ["S", "2a", 0.3395, 0.3714, 0.4611], ["S", "2a", 0.4696, 0.1875, 0.9289]], "relaxed_in": "r²SCAN+rVV10", "starting_structure": "a measured one from the Crystallography Open Database"}, "values": {"sites": {"C1": {"Vzz_1e21_V_per_m2": 2.83, "asymmetry": 0.14}, "C2": {"Vzz_1e21_V_per_m2": 2.78, "asymmetry": 0.09}, "C3": {"Vzz_1e21_V_per_m2": 2.57, "asymmetry": 0.3}, "C4": {"Vzz_1e21_V_per_m2": 1.49, "asymmetry": 0.54}, "C5": {"Vzz_1e21_V_per_m2": 2.65, "asymmetry": 0.29}, "C6": {"Vzz_1e21_V_per_m2": -2.39, "asymmetry": 0.08}, "C7": {"Vzz_1e21_V_per_m2": -2.82, "asymmetry": 0.44}, "C8": {"Vzz_1e21_V_per_m2": 1.99, "asymmetry": 0.64}, "C9": {"Vzz_1e21_V_per_m2": 1.33, "asymmetry": 0.45}, "C10": {"Vzz_1e21_V_per_m2": 2.05, "asymmetry": 0.24}, "H1": {"Vzz_1e21_V_per_m2": 2.78, "asymmetry": 0.03, "isotope": "2H", "quadrupole_coupling_size_MHz": 0.192, "highest_NQR_line_MHz": 0.146}, "H2": {"Vzz_1e21_V_per_m2": 2.83, "asymmetry": 0.02, "isotope": "2H", "quadrupole_coupling_size_MHz": 0.195, "highest_NQR_line_MHz": 0.147}, "H3": {"Vzz_1e21_V_per_m2": 2.84, "asymmetry": 0.06, "isotope": "2H", "quadrupole_coupling_size_MHz": 0.196, "highest_NQR_line_MHz": 0.151}, "H4": {"Vzz_1e21_V_per_m2": 2.91, "asymmetry": 0.06, "isotope": "2H", "quadrupole_coupling_size_MHz": 0.201, "highest_NQR_line_MHz": 0.154}, "H5": {"Vzz_1e21_V_per_m2": 2.8, "asymmetry": 0.03, "isotope": "2H", "quadrupole_coupling_size_MHz": 0.194, "highest_NQR_line_MHz": 0.147}, "H6": {"Vzz_1e21_V_per_m2": 2.88, "asymmetry": 0.06, "isotope": "2H", "quadrupole_coupling_size_MHz": 0.199, "highest_NQR_line_MHz": 0.153}, "H7": {"Vzz_1e21_V_per_m2": 2.89, "asymmetry": 0.06, "isotope": "2H", "quadrupole_coupling_size_MHz": 0.2, "highest_NQR_line_MHz": 0.153}, "H8": {"Vzz_1e21_V_per_m2": 2.69, "asymmetry": 0.03, "isotope": "2H", "quadrupole_coupling_size_MHz": 0.186, "highest_NQR_line_MHz": 0.141}, "H9": {"Vzz_1e21_V_per_m2": 2.74, "asymmetry": 0.05, "isotope": "2H", "quadrupole_coupling_size_MHz": 0.19, "highest_NQR_line_MHz": 0.145}, "H10": {"Vzz_1e21_V_per_m2": 2.77, "asymmetry": 0.05, "isotope": "2H", "quadrupole_coupling_size_MHz": 0.191, "highest_NQR_line_MHz": 0.146}, "O1": {"Vzz_1e21_V_per_m2": 12.3, "asymmetry": 0.12, "Vzz_axis": "towards a neighbouring S", "isotope": "17O", "quadrupole_coupling_size_MHz": 7.62, "highest_NQR_line_MHz": 2.28}, "O2": {"Vzz_1e21_V_per_m2": 12.0, "asymmetry": 0.15, "Vzz_axis": "towards a neighbouring S", "isotope": "17O", "quadrupole_coupling_size_MHz": 7.43, "highest_NQR_line_MHz": 2.22}, "S1": {"Vzz_1e21_V_per_m2": -1.51, "asymmetry": 0.48, "isotope": "33S", "quadrupole_coupling_size_MHz": 2.53, "highest_NQR_line_MHz": 1.31}, "S2": {"Vzz_1e21_V_per_m2": 17.2, "asymmetry": 0.79, "isotope": "33S", "quadrupole_coupling_size_MHz": 28.8, "highest_NQR_line_MHz": 15.8}}}, "ground_state": {"method": "r²SCAN+rVV10", "program": "dft", "energy_above_hull_meV_per_atom": 179, "magnetic_order": "none"}, "notes_on_the_results": {"notes": ["By Löwdin's projections, O1's p orbital along the axis of Vzz holds 1.45 electrons, and the two across it 1.77 each on average; O2's p orbital along the axis of Vzz holds 1.45 electrons, and the two across it 1.76 each on average. These counts move charge from anions to cations, so they compare only between sites with like neighbours, and to about 0.03 electron. In our tests such counts followed large changes of a gradient, but not always those of about 10%.", "The remaining notes are on the crystal's structure and ground state.", "Its volume ends 8% smaller and its cell's b ends 6% shorter than in the measured structure from which it began. The calculation leaves out thermal and zero-point expansion."]}, "run_times": {"this_property": ["r²SCAN+rVV10 single point with electric field gradients (48 atoms, 90 k-points): 27 s on 16 vCPUs (Intel Xeon).", "r²SCAN+rVV10 single point (48 atoms, 90 k-points): 43 s on 16 vCPUs (Intel Xeon).", "Together these used 19 vCPU-minutes."]}}